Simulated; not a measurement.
{"formula": "La8Al2Sn", "space_group": "Immm", "property": "relaxed structure and formation energy", "method": {"name": "r²SCAN", "program": "dft", "known_error": "On alloys and other crystals with few anions or none in our tests, it missed measured formation enthalpies by 0.05 eV per atom and volumes by 1.5% on average. Its competing phases and elements may have used any of our builds. Put on one zero, their energies agreed within 0.13 meV per atom in nine of ten, but about one magnetic run in fifty ended in another state."}, "notes": ["A learned potential took the relaxation's first steps, and DFT finished it. No distortion of lower symmetry was looked for, except any that an order of spins or orbitals brings, so the crystal may be unstable against one.", "The values with spin–orbit coupling rest on a further run, with no atom moved. All the others leave it out.", "The hull is built from a list of measured and predicted phases of these elements, in the same method. Most of those were relaxed by a learned potential and then loosely by DFT, which in a few left the potential's cell as it was.", "The states at the Fermi level are averaged over about 0.1 eV.", "A label such as La1 counts that element's sites, in the structure's order.", "The formation energy is relative to double hcp La, fcc Al and grey Sn.", "Our list of phases has no other structure of this formula, so none was compared.", "r²SCAN puts grey tin, the reference for Sn, about 0.1 eV per atom too far below white tin, the metal (against the real difference in Mehl et al., arXiv:2010.07168). So a metal's formation energy can be about 0.1 eV too high for each Sn atom, as our fit to measured intermetallics also finds, with a wide scatter. That changes its energy above the hull only where elemental Sn is a competing phase."], "structure": {"cell": {"a": 5.096, "b": 8.779, "c": 15.702}, "sites": [["La", "4g", 0, 0.3287, 0], ["La", "4i", 0, 0, 0.1474], ["La", "8l", 0, 0.2254, 0.3445], ["Al", "4j", 0.5, 0, 0.306], ["Sn", "2b", 0, 0.5, 0.5]], "relaxed_in": "r²SCAN", "before_relaxation": {"source": "a calculated one from the Alexandria database", "space_group": "Immm", "cell": {"a": 5.18, "b": 8.72, "c": 15.538}, "sites": [["La", "4g", 0, 0.3201, 0], ["La", "4i", 0, 0, 0.1429], ["La", "8l", 0, 0.2234, 0.342], ["Al", "4j", 0.5, 0, 0.3071], ["Sn", "2b", 0, 0.5, 0.5]]}}, "values": {"formation_energy_eV_per_atom": -0.304, "energy_above_hull_meV_per_atom": 86, "cohesive_energy_eV_per_atom": 4.11, "band_gap_eV": 0.0, "states_at_fermi_level_per_eV_per_atom": 1.1, "unenhanced_sommerfeld_coefficient_mJ_per_K2_per_mol_of_atoms": 2.59, "density_g_per_cm3": 6.07, "volume_Å3_per_atom": 31.93, "magnetic_order": "none", "formation_energy_with_spin_orbit_eV_per_atom": -0.303, "band_gap_with_spin_orbit_eV": 0.0, "states_at_fermi_level_with_spin_orbit_per_eV_per_atom": 1.09, "dimensions_of_bonding": 3, "is_polar": false, "nearest_neighbours_Å": {"La–La": 3.01, "La–Al": 3.28, "La–Sn": 3.43}, "neighbours": {"La1": "7 La (1 at 3.01, 4 at 3.56 and 2 at 3.70 Å), 2 Al at 3.40 Å and 2 Sn at 3.85 Å", "La2": "2 Sn at 3.44 Å, 8 La (4 at 3.51, 2 at 3.67 and 2 at 3.70 Å) and 2 Al at 3.56 Å", "La3": "3 Al (2 at 3.28 and 1 at 3.38 Å), 1 Sn at 3.43 Å and 8 La at 3.51 to 3.96 Å", "Al": "10 La at 3.28 to 3.56 Å", "Sn": "12 La (4 at 3.43, 4 at 3.44 and 4 at 3.85 Å) [cuboctahedron]"}, "lowest_mixture_of_other_formulas": [{"formula": "La3Al", "space_group": "P6_3/mmc", "share_of_atoms": 0.727, "formation_energy_eV_per_atom": -0.259, "structure_is_from": "the Materials Project"}, {"formula": "La5Sn3", "space_group": "P6_3/mcm", "share_of_atoms": 0.182, "formation_energy_eV_per_atom": -0.832, "structure_is_from": "the Materials Project"}, {"formula": "La3Sn", "space_group": "Pm-3m", "share_of_atoms": 0.091, "formation_energy_eV_per_atom": -0.556, "structure_is_from": "the Materials Project"}], "energy_above_that_mixture_meV_per_atom": 86}, "notes_on_the_results": {"notes": ["No lower state came from starting with parallel or opposed spins. The first, coarse run had moments, which died in the relaxation."]}, "run_times": {"relaxation_and_ground_state": ["The learned potential PET-MAD, first guess at the structure, which DFT may not use (11 atoms): 10 s on 4 vCPUs (AMD EPYC).", "r²SCAN single point, 10 runs (11 atoms): from 18 s (24 k-points, spin-polarised) to 57 s (96 k-points, spin-polarised, light settings) on 4 vCPUs, summing to 6.0 min.", "r²SCAN single point, 6 runs (spin-polarised, light settings): from 21 s (22 atoms, 48 k-points) to 56 s (11 atoms, 96 k-points) on 16 vCPUs, summing to 3.1 min.", "r²SCAN relaxation, 2 runs (11 atoms, 120 k-points, spin-polarised, 5 steps): 28 to 32 s each on 16 vCPUs (AMD EPYC).", "r²SCAN single point with band energies (11 atoms, 135 k-points, bands at 136 k-points): 17 s on 16 vCPUs (AMD EPYC).", "r²SCAN single point with density of states (11 atoms, 48 k-points, 384-point k-mesh for the density of states): 11 s on 16 vCPUs (AMD EPYC).", "r²SCAN+SOC single point with density of states (11 atoms, 48 k-points, 384-point k-mesh for the density of states): 32 s on 16 vCPUs (AMD EPYC).", "Together these used 1.8 vCPU-hours."]}}